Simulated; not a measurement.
{"formula": "(N2H6)(HPO3F)2", "space_group": "C2/c", "property": "electric field gradients and quadrupole couplings", "method": {"name": "r²SCAN+rVV10", "program": "dft", "known_error": "In our tests on 74 crystals, 83 quadrupole couplings of various elements lay typically 10% from the measured ones, and within 25% four times in five, though small ones can be far off."}, "notes": ["The gradients are for atoms at rest. Vzz is the tensor's principal value of largest size. A coupling is the size of eQVzz/h, for the isotope's tabulated quadrupole moment Q (Stone, IAEA, INDC(NDS)-0833, 2021). A site's number counts its element's sites in the structure's order.", "Our tests had no ²H, and no ¹⁴N in a molecule. Where water or a CH₃, NH₃ or NH₄ group turns, a measured coupling is an average, and can be far smaller.", "The remaining notes are on the crystal's structure and ground state.", "In a crystal of molecules, the gap in r²SCAN+rVV10 was typically 35 to 45% narrower than by G₀W₀ in our tests."], "structure": {"cell": {"a": 13.726, "b": 6.985, "c": 7.958, "beta": 95.73}, "sites": [["N", "8f", 0.0526, 0.1638, 0.2567], ["H", "8f", 0.0765, 0.294, 0.2098], ["H", "8f", 0.0774, 0.0484, 0.1864], ["H", "8f", 0.0797, 0.1499, 0.3856], ["H", "8f", 0.1134, 0.378, 0.9551], ["P", "8f", 0.1385, 0.3107, 0.6889], ["O", "8f", 0.1118, 0.1371, 0.5838], ["O", "8f", 0.1046, 0.4987, 0.1196], ["O", "8f", 0.1107, 0.2711, 0.8702], ["F", "8f", 0.2535, 0.3199, 0.712]], "relaxed_in": "r²SCAN+rVV10", "starting_structure": "a measured one from the Crystallography Open Database"}, "values": {"sites": {"N": {"Vzz_1e21_V_per_m2": 8.71, "asymmetry": 0.07, "Vzz_axis": "along a (towards a neighbouring N)", "isotope": "14N", "quadrupole_coupling_size_MHz": 4.31, "highest_NQR_line_MHz": 3.3}, "H1": {"Vzz_1e21_V_per_m2": 2.14, "asymmetry": 0.09, "isotope": "2H", "quadrupole_coupling_size_MHz": 0.148, "highest_NQR_line_MHz": 0.114}, "H2": {"Vzz_1e21_V_per_m2": 1.92, "asymmetry": 0.11, "isotope": "2H", "quadrupole_coupling_size_MHz": 0.133, "highest_NQR_line_MHz": 0.103}, "H3": {"Vzz_1e21_V_per_m2": 1.83, "asymmetry": 0.11, "isotope": "2H", "quadrupole_coupling_size_MHz": 0.127, "highest_NQR_line_MHz": 0.099}, "H4": {"Vzz_1e21_V_per_m2": 2.59, "asymmetry": 0.14, "isotope": "2H", "quadrupole_coupling_size_MHz": 0.179, "highest_NQR_line_MHz": 0.141}, "P": {"Vzz_1e21_V_per_m2": 6.66, "asymmetry": 0.71}, "O1": {"Vzz_1e21_V_per_m2": 8.32, "asymmetry": 0.35, "isotope": "17O", "quadrupole_coupling_size_MHz": 5.15, "highest_NQR_line_MHz": 1.51}, "O2": {"Vzz_1e21_V_per_m2": 8.68, "asymmetry": 0.36, "isotope": "17O", "quadrupole_coupling_size_MHz": 5.38, "highest_NQR_line_MHz": 1.57}, "O3": {"Vzz_1e21_V_per_m2": 11.9, "asymmetry": 0.72, "isotope": "17O", "quadrupole_coupling_size_MHz": 7.39, "highest_NQR_line_MHz": 2.05}, "F": {"Vzz_1e21_V_per_m2": 17.0, "asymmetry": 0.05}}}, "ground_state": {"method": "r²SCAN+rVV10", "program": "dft", "energy_above_hull_meV_per_atom": 63, "magnetic_order": "none"}, "notes_on_the_results": {"notes": ["Among the atoms of N, Vzz lies along 2 different directions.", "By Löwdin's projections, N's p orbital along the axis of Vzz holds 1.06 electrons, and the two across it 1.46 each on average. These counts move charge from anions to cations, so they compare only between sites with like neighbours, and to about 0.03 electron. In our tests such counts followed large changes of a gradient, but not always those of about 10%."]}, "run_times": {"this_property": ["r²SCAN+rVV10 single point with electric field gradients (40 atoms, 120 k-points): 15 s on 16 vCPUs (AMD EPYC).", "r²SCAN+rVV10 single point (40 atoms, 120 k-points): 18 s on 16 vCPUs (AMD EPYC).", "Together these used 8.8 vCPU-minutes."]}}